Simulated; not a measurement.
{"formula": "ZrCu2Zn", "space_group": "Fm-3m", "property": "phonon spectrum", "method": {"name": "harmonic phonons by finite displacements in r²SCAN", "program": "The DFT code for the forces and phonopy 4.13 for the interpolation, with our own scripts for the force constants and sums", "known_error": "In our tests on crystals that r²SCAN makes metals without moments, the entropy at 298 K was typically 2% from the measured one and at worst 13% too low (13 crystals), the highest optical frequency at Γ, without any longitudinal shift, typically 4% and at worst 14% (14), and the zone's boundary wasn't tested."}, "notes": ["The force constants are from frozen waves at 6 distinct wavevectors, on a superlattice that is at least 12 Å across.", "The electrons are smeared by 0.15 eV, which weakens any anomaly that comes from the Fermi surface.", "The sums over the modes are given whether or not the crystal survives to each temperature, and leave out anharmonicity, thermal expansion and the electrons' part.", "The k-points can move a metal's low modes far: in our tests a denser mesh raised one by half in one metal, and made a large imaginary one real in another.", "An instability that the Fermi surface causes between the calculated wavevectors could be missed, as could a weak one to a uniform strain.", "The Debye temperature is that of a Debye spectrum with the same mean frequency, and can lie far from the usual one, which rests on the sound waves.", "The dispersion's lines are in the reciprocal axes of the conventional cell, and run from Γ up to the wave that doubles the primitive cell. A point with * is interpolated, which is least sure for the lowest branches, and can make a real mode imaginary."], "values": {"has_imaginary_modes": false, "highest_frequency_cm-1": 231, "optical_frequencies_at_gamma_cm-1": [137, 137, 137, 160, 160, 160, 224, 224, 224], "frequencies_at_zone_boundary_cm-1": {"X": [40, 40, 135, 141, 141, 151, 151, 151, 156, 191, 231, 231], "L": [78, 78, 110, 114, 114, 135, 171, 176, 176, 213, 224, 224]}, "dispersion_cm-1": {"(ζ, 0, 0)": {"ζ = 0": [0, 0, 0, 137, 137, 137, 160, 160, 160, 224, 224, 224], "ζ = 1/4*": [37, 37, 63, 124, 124, 142, 159, 169, 169, 219, 224, 224], "ζ = 1/2": [58, 58, 111, 112, 112, 151, 153, 173, 173, 209, 226, 226], "ζ = 3/4*": [49, 49, 125, 125, 139, 143, 155, 164, 164, 197, 229, 229], "ζ = 1": [40, 40, 135, 141, 141, 151, 151, 151, 156, 191, 231, 231]}, "(ζ, ζ, 0)": {"ζ = 0": [0, 0, 0, 137, 137, 137, 160, 160, 160, 224, 224, 224], "ζ = 1/4*": [40, 53, 88, 117, 123, 140, 161, 170, 172, 216, 223, 224], "ζ = 1/2": [58, 78, 90, 127, 144, 148, 156, 161, 167, 211, 219, 225], "ζ = 3/4*": [51, 69, 116, 118, 140, 146, 149, 156, 172, 208, 222, 227], "ζ = 1": [40, 40, 135, 141, 141, 151, 151, 151, 156, 191, 231, 231]}, "(ζ, ζ, ζ)": {"ζ = 0": [0, 0, 0, 137, 137, 137, 160, 160, 160, 224, 224, 224], "ζ = 1/8*": [29, 29, 60, 126, 133, 133, 164, 164, 169, 220, 224, 224], "ζ = 1/4*": [53, 53, 101, 125, 125, 125, 168, 170, 170, 214, 224, 224], "ζ = 3/8*": [71, 71, 105, 117, 117, 150, 158, 174, 174, 213, 224, 224], "ζ = 1/2": [78, 78, 110, 114, 114, 135, 171, 176, 176, 213, 224, 224]}}, "density_of_states": {"bin_width_cm-1": 20, "percent_of_modes": [0, 0, 7, 9, 6, 6, 14, 17, 16, 0, 10, 15]}, "mean_frequency_cm-1": 148, "mean_frequency_by_element_cm-1": {"Zr": 171, "Cu": 138, "Zn": 146}, "debye_temperature_of_the_mean_frequency_K": 284, "widest_gap_cm-1": 11, "branch_groups": [{"branches": 9, "range_cm-1": [0, 180], "kinetic_energy_percent": {"Cu": 56, "Zn": 31, "Zr": 13}}, {"branches": 3, "range_cm-1": [191, 231], "kinetic_energy_percent": {"Zr": 62, "Cu": 32}}], "zero_point_energy_meV_per_atom": 27.5, "vibrational_free_energy_meV_per_atom": {"50 K": 27, "100 K": 23, "200 K": 2, "298 K": -30, "600 K": -173, "1000 K": -421}, "vibrational_entropy_J_per_K_mol_atoms": {"50 K": 3.9, "100 K": 12.7, "200 K": 26.7, "298 K": 36.0, "600 K": 53.0, "1000 K": 65.6}, "isochoric_heat_capacity_J_per_K_mol_atoms": {"50 K": 8.1, "100 K": 17.1, "200 K": 22.5, "298 K": 23.8, "600 K": 24.7, "1000 K": 24.8}, "isochoric_specific_heat_at_298_K_J_per_g_K": 0.335, "mean_on_site_force_constant_N_per_m": {"Zr": 180, "Cu": 81, "Zn": 86}, "rms_displacement_along_one_axis_at_298_K_Å": {"Zr": 0.083, "Cu": 0.106, "Zn": 0.085}, "rms_displacement_along_one_axis_at_0_K_Å": {"Zr": 0.038, "Cu": 0.048, "Zn": 0.044}}, "structure": {"cell": {"a": 6.16}, "sites": [["Zr", "4a", 0, 0, 0], ["Cu", "8c", 0.25, 0.25, 0.25], ["Zn", "4b", 0.5, 0.5, 0.5]], "relaxed_in": "r²SCAN", "starting_structure": "a measured one from the Crystallography Open Database"}, "ground_state": {"method": "r²SCAN", "program": "dft", "energy_above_hull_meV_per_atom": 0, "magnetic_order": "none"}, "notes_on_the_results": {"notes": ["The zone's boundary is listed only where a wave doubles the cell. The softest mode there has 68% of its kinetic energy on Cu and 28% on Zr, and moves the atoms mostly across the wavevector. Cu moves furthest."]}, "run_times": {"this_property": ["r²SCAN single point (4 atoms, 3,456 k-points): 10 s on 4 vCPUs (AMD EPYC).", "r²SCAN single point, 11 runs: from 25 s (4 atoms, 3,456 k-points) to 2.2 min (16 atoms, 864 k-points) on 16 vCPUs (AMD EPYC), summing to 13 min.", "phonopy, phonon spectrum and thermal properties from given force constants (4 atoms): 3 s on 4 vCPUs (AMD EPYC).", "phonopy, phonon density of states from given force constants (4 atoms): 3 s on 4 vCPUs (AMD EPYC).", "phonopy, phonon dispersion from given force constants (4 atoms): 2 s on 4 vCPUs (AMD EPYC).", "Together these used 3.5 vCPU-hours."]}}